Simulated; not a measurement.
{"formula": "MgPd12Ga3", "space_group": "P4/mmm", "property": "electric field gradients and quadrupole couplings", "method": {"name": "r²SCAN", "program": "our DFT code", "known_error": "In our tests on 74 crystals, 83 quadrupole couplings of various elements lay typically 10% from the measured ones, and within 25% four times in five, though small ones can be far off."}, "notes": ["The gradients are for atoms at rest. Vzz is the tensor's principal value of largest size. A coupling is the size of eQVzz/h, for the isotope's tabulated quadrupole moment Q (Stone, IAEA, INDC(NDS)-0833, 2021). A site's number counts its element's sites in the structure's order."], "caution": "Some of these results are doubtful; see the notes after them.", "values": {"sites": {"Mg": {"Vzz_1e21_V_per_m2": 0.13, "asymmetry": 0.0, "isotope": "25Mg", "quadrupole_coupling_size_MHz": 0.628, "highest_NQR_line_MHz": 0.188}, "Pd1": {"Vzz_1e21_V_per_m2": -3.92, "asymmetry": 0.0, "isotope": "105Pd", "quadrupole_coupling_size_MHz": 62.6, "highest_NQR_line_MHz": 18.8}, "Pd2": {"Vzz_1e21_V_per_m2": -4.05, "asymmetry": 0.0, "isotope": "105Pd", "quadrupole_coupling_size_MHz": 64.6, "highest_NQR_line_MHz": 19.4}, "Pd3": {"Vzz_1e21_V_per_m2": -3.26, "asymmetry": 0.0, "isotope": "105Pd", "quadrupole_coupling_size_MHz": 52.0, "highest_NQR_line_MHz": 15.6}, "Pd4": {"Vzz_1e21_V_per_m2": -3.56, "asymmetry": 0.15, "isotope": "105Pd", "quadrupole_coupling_size_MHz": 56.8, "highest_NQR_line_MHz": 16.9}, "Pd5": {"Vzz_1e21_V_per_m2": -4.4, "asymmetry": 0.18, "isotope": "105Pd", "quadrupole_coupling_size_MHz": 70.2, "highest_NQR_line_MHz": 20.9}, "Ga1": {"Vzz_1e21_V_per_m2": -0.06, "asymmetry": 0.0, "Vzz_axis": "along c", "isotope": "69Ga", "quadrupole_coupling_size_MHz": 0.235, "highest_NQR_line_MHz": 0.117}, "Ga2": {"Vzz_1e21_V_per_m2": -0.38, "asymmetry": 0.0, "Vzz_axis": "along c", "isotope": "69Ga", "quadrupole_coupling_size_MHz": 1.58, "highest_NQR_line_MHz": 0.791}}}, "structure": {"cell": {"a": 3.909, "c": 15.48}, "sites": [["Mg", "1a", 0, 0, 0], ["Pd", "1c", 0.5, 0.5, 0], ["Pd", "1d", 0.5, 0.5, 0.5], ["Pd", "2h", 0.5, 0.5, 0.252], ["Pd", "4i", 0, 0.5, 0.1291], ["Pd", "4i", 0, 0.5, 0.3758], ["Ga", "1b", 0, 0, 0.5], ["Ga", "2g", 0, 0, 0.252]], "relaxed_in": "r²SCAN", "starting_structure": "a calculated one from the Alexandria database"}, "ground_state": {"method": "r²SCAN", "program": "our DFT code", "energy_above_hull_meV_per_atom": 51, "magnetic_order": "none"}, "notes_on_the_results": {"notes": ["At Ga1, a coarser mesh of k-points changes the gradient by 9%.", "At Ga2, a coarser mesh of k-points changes the gradient by 5%.", "By Löwdin's projections, Ga1's p orbital along the axis of Vzz holds 0.69 electrons, and the two across it 0.69 each on average; Ga2's p orbital along the axis of Vzz holds 0.72 electrons, and the two across it 0.69 each on average. These counts move charge from anions to cations, so they compare only between sites with like neighbours, and to about 0.03 electron. In our tests an imbalance of under 0.2 electron followed the gradient poorly.", "The gradient at Pd1, Pd2, Pd3, Pd4 and Pd5 is what is left of large parts that cancel. In our repeats of gradients over 0.3 × 10²¹ V/m² that passed our other checks, our DFT code's and VASP's sizes differed by over a quarter at 3 of 36 sites of Pd and 12 of 55 of Pt.", "At Mg, Pd1, Pd2, Pd3, Pd4 and Pd5, a coarser mesh of k-points may change the gradient by up to a quarter, or by 0.04 × 10²¹ V/m² where it is small."]}, "run_times": {"this_property": ["Our DFT code, r²SCAN single point with electric field gradients (16 atoms, 768 k-points): 28 s on 16 vCPUs (Intel Xeon).", "Our DFT code, r²SCAN single point with electric field gradients (16 atoms, 392 k-points): 54 s on 4 vCPUs (Intel Xeon).", "Our DFT code, r²SCAN single point (16 atoms, 864 k-points): 15 s on 16 vCPUs (AMD EPYC).", "Together these used 15 vCPU-minutes."]}}